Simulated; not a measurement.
{"formula": "Sc2TiNbN4", "space_group": "P2/m", "property": "Bader charges", "method": {"name": "r²SCAN, with Bader's analysis of the density", "program": "our DFT code", "known_error": "In our tests on over 100 crystals, our DFT code's and VASP's mean charges of an element differed by 0.01 e in the median, and by about 0.3 e at most, in perchlorates, where our DFT code's match a calculation with all the electrons."}, "notes": ["A Bader charge is not an oxidation state: in a salt it's usually smaller, and in an alloy it also counts how the atoms share the space.", "Our own script averages the atoms' charges, and gives any maximum of the density on a bond between two like atoms of a non-metal or metalloid to those atoms.", "Electrons between the atoms, as in an electride, count as an atom's unless the density has a maximum there."], "values": {"mean_charges_e": {"Sc": 1.79, "Ti": 1.86, "Nb": 1.98, "N": -1.85}, "mean_basin_volumes_Å3": {"Sc": 8.5, "Ti": 8.1, "Nb": 10.9, "N": 12.2}}, "structure": {"cell": {"a": 5.366, "b": 3.094, "c": 5.415, "beta": 109.19}, "sites": [["Sc", "1a", 0, 0, 0], ["Sc", "1e", 0.5, 0.5, 0], ["Ti", "1f", 0, 0.5, 0.5], ["Nb", "1g", 0.5, 0, 0.5], ["N", "2m", 0.243, 0, 0.7396], ["N", "2n", 0.2479, 0.5, 0.2559]], "relaxed_in": "r²SCAN", "starting_structure": "a calculated one from the Alexandria database"}, "ground_state": {"method": "r²SCAN", "program": "our DFT code", "energy_above_hull_meV_per_atom": 72, "magnetic_order": "none"}, "run_times": {"this_property": ["Our DFT code, r²SCAN single point with Bader charges (8 atoms, 1,008 k-points): 14 s on 16 vCPUs (AMD EPYC)."]}}